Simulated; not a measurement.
{"formula": "Ca2N2S", "space_group": "C2/c", "property": "relaxed structure and formation energy", "method": {"name": "r²SCAN", "program": "dft", "known_error": "On compounds other than oxides and halides in our tests, it missed measured formation enthalpies by 0.06 eV per atom and volumes by 1.6% on average. Its competing phases and elements may have used any of our builds. Put on one zero, their energies agreed within 0.13 meV per atom in nine of ten, but about one magnetic run in fifty ended in another state."}, "notes": ["A learned potential took the relaxation's first steps, and DFT finished it. No distortion of lower symmetry was looked for, except any that an order of spins or orbitals brings, so the crystal may be unstable against one.", "The hull is built from a list of measured and predicted phases of these elements, in the same method. Most of those were relaxed by a learned potential and then loosely by DFT, which in a few left the potential's cell as it was.", "The formation energy is relative to fcc Ca, N₂ molecules and orthorhombic S₈.", "Our list of phases has no other structure of this formula, so none was compared.", "Its gap is called direct or indirect in the zone of the magnetic cell, which is twice as large as the crystal's primitive cell and folds its bands.", "r²SCAN can choose the wrong magnetic order, or give one to a crystal that really has none."], "caution": "Some of these results are doubtful; see the notes after them.", "values": {"formation_energy_eV_per_atom": -1.334, "energy_above_hull_meV_per_atom": 39, "cohesive_energy_eV_per_atom": 4.67, "band_gap_eV": 0.78, "gap_is_direct": false, "least_direct_gap_eV": 0.9, "density_g_per_cm3": 2.68, "volume_Å3_per_atom": 17.36, "magnetic_order": "antiferromagnetic", "kind_of_order_is_decided_in_this_method": true, "net_moment_μB_per_formula_unit": 0.0, "dimensions_of_bonding": 3, "is_polar": false, "nearest_neighbours_Å": {"N–N": 1.25, "Ca–N": 2.31, "Ca–S": 2.79}, "neighbours": {"Ca": "5 N at 2.31 to 2.84 Å and 3 S (1 at 2.79, 1 at 2.81 and 1 at 2.88 Å)", "N": "1 N at 1.25 Å and 5 Ca at 2.31 to 2.84 Å", "S": "6 Ca (2 at 2.79, 2 at 2.81 and 2 at 2.88 Å)"}, "shortest_distances_of_other_pairs_Å": {"Ca–Ca": 3.76}, "lowest_mixture_of_other_formulas": [{"formula": "CaN2", "space_group": "I4/mmm", "share_of_atoms": 0.6, "formation_energy_eV_per_atom": -0.648, "structure_is_from": "the Materials Project"}, {"formula": "CaS", "space_group": "Fm-3m", "share_of_atoms": 0.4, "formation_energy_eV_per_atom": -2.461, "structure_is_from": "the Materials Project"}], "energy_above_that_mixture_meV_per_atom": 39}, "structure": {"cell": {"a": 13.228, "b": 3.955, "c": 6.819, "beta": 103.33}, "sites": [["Ca", "8f", 0.1297, 0.2848, 0.1379], ["N", "8f", 0.2276, 0.1404, 0.5407], ["S", "4e", 0, 0.7678, 0.25]], "relaxed_in": "r²SCAN", "before_relaxation": {"source": "a calculated one from the Alexandria database", "space_group": "C2/c", "cell": {"a": 13.782, "b": 3.943, "c": 6.813, "beta": 106.12}, "sites": [["Ca", "8f", 0.1254, 0.2444, 0.1548], ["N", "8f", 0.2236, 0.165, 0.5429], ["S", "4e", 0, 0.7425, 0.25]]}}, "notes_on_the_results": {"notes": ["Through its 5 N and 3 S, Ca shares faces with 4 Ca, edges with 10 Ca, and corners with 3 Ca.", "In its magnetic order, a distortion shifts atoms by up to 0.03 Å, which is averaged out in the structure that is given.", "Where a spin is spread over several atoms, as here, the gap in r²SCAN was typically about half of HSE06's in our tests."]}, "run_times": {"relaxation_and_ground_state": ["The learned potential PET-MAD, first guess at the structure, which DFT may not use (10 atoms): 17 s on 4 vCPUs (AMD EPYC).", "r²SCAN single point, 2 runs (10 atoms): 12 s (216 k-points, light settings) and 16 s (72 k-points, spin-polarised) on 4 vCPUs (AMD EPYC).", "r²SCAN single point, 11 runs (spin-polarised): from 8 s (10 atoms, 216 k-points, light settings) to 26 s (20 atoms, 120 k-points, light settings) on 16 vCPUs (AMD EPYC), summing to 3.0 min.", "r²SCAN relaxation, 5 runs (spin-polarised): from 20 s (10 atoms, 225 k-points, 7 steps) to 46 s (20 atoms, 72 k-points, 4 steps) on 16 vCPUs (AMD EPYC), summing to 2.9 min.", "r²SCAN single point with band energies, 3 runs (20 atoms, 144 k-points, spin-polarised): from 42 s (bands at 31 k-points) to 1.7 min (bands at 203 k-points) on 16 vCPUs (AMD EPYC), summing to 3.2 min.", "Together these used 2.5 vCPU-hours."]}}